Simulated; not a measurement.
{"formula": "Mg2SnO4", "space_group": "Pbam", "property": "phonon spectrum", "method": {"name": "harmonic phonons by finite displacements in r²SCAN", "program": "The DFT code for the forces and phonopy 4.13 for the interpolation, with our own scripts for the force constants and sums", "known_error": "In our tests of r²SCAN on insulators without moments, the highest optical frequency at Γ, without any longitudinal shift, was typically 1.3% from the measured one (91 crystals) and the entropy at 298 K 1.2% (62), with nine in ten within about 6 and 4%, but one soft polar mode was 30% too low."}, "notes": ["The force constants are from frozen waves at 10 distinct wavevectors, on a superlattice that is at least 11 Å across.", "The LO–TO splitting is from Born charges and ε∞ found by perturbation theory with r²SCAN.", "The optical frequencies at Γ are without the shift of the longitudinal modes.", "The sums over the modes are given whether or not the crystal survives to each temperature, and leave out anharmonicity and thermal expansion.", "An instability between the calculated wavevectors could be missed, as could a weak one to a uniform strain.", "The Debye temperature is that of a Debye spectrum with the same mean frequency, and can lie far from the usual one, which rests on the sound waves.", "The dispersion's lines are in the reciprocal axes of the conventional cell, and run from Γ up to the wave that doubles the primitive cell. A point with * is interpolated, which is least sure for the lowest branches, and can make a real mode imaginary. At ζ = 0 the longitudinal modes have their shift for that direction.", "Wavevectors q are in the reciprocal axes of the conventional cell.", "The values leave out spin–orbit coupling.", "The remaining notes are on the crystal's structure and ground state.", "The gap in r²SCAN is typically 20 to 30% too narrow, by our tests."], "caution": "The crystal's structure or ground state is in some doubt; see the notes after the results.", "values": {"has_imaginary_modes": false, "highest_frequency_cm-1": 734, "optical_frequencies_at_gamma_cm-1": [111, 124, 128, 137, 147, 164, 191, 195, 234, 236, 261, 288, 291, 294, 295, 342, 364, 368, 372, 372, 375, 387, 411, 429, 449, 462, 491, 492, 503, 518, 524, 532, 541, 578, 618, 618, 684, 686, 704], "highest_longitudinal_frequency_at_gamma_cm-1": 734, "frequencies_at_zone_boundary_cm-1": {"q = (0, 1/2, 0)": [74, 74, 74, 74, 122, 122, 127, 127, 185, 185, 206, 206, 235, 235, 295, 295, 334, 334, 358, 358, 368, 368, 375, 375, 416, 416, 454, 454, 484, 484, 498, 498, 522, 522, 537, 537, 616, 616, 685, 685, 708, 708], "q = (1/2, 0, 0)": [86, 86, 124, 124, 134, 134, 153, 153, 167, 167, 243, 243, 258, 258, 285, 285, 318, 318, 367, 367, 375, 375, 375, 375, 407, 407, 417, 417, 452, 452, 457, 457, 496, 496, 584, 584, 648, 648, 659, 659, 722, 722], "q = (1/2, 1/2, 0)": [89, 89, 98, 98, 150, 150, 167, 167, 169, 169, 234, 234, 268, 268, 277, 277, 319, 319, 368, 368, 373, 373, 375, 375, 401, 401, 426, 426, 452, 452, 457, 457, 496, 496, 587, 587, 637, 637, 669, 669, 718, 718], "q = (1/2, 1/2, 1/2)": [130, 130, 179, 179, 214, 214, 218, 218, 265, 265, 295, 295, 300, 300, 303, 303, 308, 308, 377, 377, 385, 385, 391, 391, 403, 403, 487, 487, 493, 493, 499, 499, 524, 524, 575, 575, 607, 607, 631, 631, 648, 648], "q = (0, 0, 1/2)": [131, 144, 161, 174, 198, 198, 207, 254, 258, 272, 272, 274, 290, 290, 297, 300, 306, 317, 340, 350, 351, 368, 393, 425, 450, 451, 467, 481, 482, 510, 513, 533, 543, 559, 562, 581, 598, 608, 626, 642, 646, 649], "q = (1/2, 0, 1/2)": [132, 132, 176, 176, 207, 207, 222, 222, 264, 264, 295, 295, 296, 296, 308, 308, 313, 313, 378, 378, 381, 381, 394, 394, 402, 402, 480, 480, 482, 482, 505, 505, 536, 536, 576, 576, 602, 602, 633, 633, 648, 648], "q = (0, 1/2, 1/2)": [138, 138, 178, 178, 190, 190, 227, 227, 269, 269, 274, 274, 282, 282, 299, 299, 314, 314, 349, 349, 360, 360, 409, 409, 456, 456, 467, 467, 494, 494, 518, 518, 564, 564, 576, 576, 589, 589, 639, 639, 647, 647]}, "dispersion_cm-1": {"(ζ, 0, 0)": {"ζ = 0": [0, 0, 0, 111, 124, 128, 137, 147, 164, 195, 195, 236, 246, 261, 288, 291, 294, 295, 364, 368, 371, 372, 375, 384, 387, 423, 429, 449, 462, 491, 492, 503, 518, 524, 532, 578, 618, 618, 675, 684, 704, 734], "ζ = 1/4*": [46, 71, 108, 110, 124, 135, 143, 161, 176, 180, 189, 226, 250, 264, 273, 297, 317, 336, 339, 368, 368, 374, 376, 383, 389, 410, 427, 453, 457, 459, 478, 492, 501, 506, 552, 591, 624, 633, 666, 678, 712, 730], "ζ = 1/2": [86, 86, 124, 124, 134, 134, 153, 153, 167, 167, 243, 243, 258, 258, 285, 285, 318, 318, 367, 367, 375, 375, 375, 375, 407, 407, 417, 417, 452, 452, 457, 457, 496, 496, 584, 584, 648, 648, 659, 659, 722, 722]}, "(0, ζ, 0)": {"ζ = 0": [0, 0, 0, 111, 124, 130, 137, 147, 164, 191, 195, 234, 236, 261, 288, 291, 295, 342, 358, 368, 370, 371, 372, 375, 411, 429, 449, 462, 467, 491, 492, 503, 518, 524, 536, 541, 616, 618, 684, 686, 704, 711], "ζ = 1/4*": [38, 39, 62, 101, 108, 125, 132, 170, 171, 173, 193, 229, 236, 247, 291, 295, 309, 348, 353, 365, 368, 370, 373, 375, 412, 424, 450, 459, 473, 491, 494, 502, 518, 525, 535, 541, 616, 617, 684, 686, 705, 710], "ζ = 1/2": [74, 74, 74, 74, 122, 122, 127, 127, 185, 185, 206, 206, 235, 235, 295, 295, 334, 334, 358, 358, 368, 368, 375, 375, 416, 416, 454, 454, 484, 484, 498, 498, 522, 522, 537, 537, 616, 616, 685, 685, 708, 708]}, "(0, 0, ζ)": {"ζ = 0": [0, 0, 0, 111, 124, 128, 137, 147, 164, 191, 195, 234, 236, 261, 288, 291, 294, 295, 342, 364, 371, 372, 375, 387, 411, 429, 449, 462, 471, 491, 492, 518, 524, 532, 541, 578, 618, 618, 679, 684, 686, 704], "ζ = 1/4*": [88, 122, 134, 153, 182, 194, 196, 212, 229, 231, 235, 268, 276, 277, 287, 296, 302, 318, 321, 322, 347, 361, 380, 399, 438, 446, 482, 485, 493, 498, 506, 510, 516, 542, 548, 570, 608, 635, 652, 654, 672, 675], "ζ = 1/2": [131, 144, 161, 174, 198, 198, 207, 254, 258, 272, 272, 274, 290, 290, 297, 300, 306, 317, 340, 350, 351, 368, 393, 425, 450, 451, 467, 481, 482, 510, 513, 533, 543, 559, 562, 581, 598, 608, 626, 642, 646, 649]}}, "density_of_states": {"bin_width_cm-1": 40, "percent_of_modes": [0, 1, 3, 6, 6, 7, 8, 11, 6, 9, 4, 8, 9, 4, 5, 5, 6, 2, 0]}, "mean_frequency_cm-1": 381, "mean_frequency_by_element_cm-1": {"Mg": 316, "Sn": 221, "O": 454}, "debye_temperature_of_the_mean_frequency_K": 731, "widest_gap_cm-1": 0, "zero_point_energy_meV_per_atom": 70.9, "vibrational_free_energy_meV_per_atom": {"50 K": 71, "100 K": 70, "200 K": 64, "298 K": 50, "600 K": -26, "1000 K": -182}, "vibrational_entropy_J_per_K_mol_atoms": {"50 K": 0.5, "100 K": 2.8, "200 K": 9.7, "298 K": 16.3, "600 K": 31.1, "1000 K": 43.2}, "isochoric_heat_capacity_J_per_K_mol_atoms": {"50 K": 1.5, "100 K": 5.9, "200 K": 14.2, "298 K": 18.6, "600 K": 23.0, "1000 K": 24.2}, "isochoric_specific_heat_at_298_K_J_per_g_K": 0.563, "mean_on_site_force_constant_N_per_m": {"Mg": 165, "Sn": 466, "O": 216}, "rms_displacement_along_one_axis_at_298_K_Å": {"Mg": 0.075, "Sn": 0.054, "O": 0.071}, "rms_displacement_along_one_axis_at_0_K_Å": {"Mg": 0.051, "Sn": 0.029, "O": 0.053}, "rms_displacement_by_axis_at_298_K_Å": {"Mg": {"a": 0.064, "b": 0.08, "c": 0.082}, "Sn": {"a": 0.062, "b": 0.052, "c": 0.049}, "O": {"a": 0.072, "b": 0.072, "c": 0.069}}}, "structure": {"cell": {"a": 5.149, "b": 9.828, "c": 3.069}, "sites": [["Mg", "4g", 0.0191, 0.288, 0], ["Sn", "2b", 0, 0, 0.5], ["O", "4g", 0.2903, 0.5886, 0], ["O", "4h", 0.2196, 0.8243, 0.5]], "relaxed_in": "r²SCAN", "starting_structure": "a calculated one from the Materials Project"}, "ground_state": {"method": "r²SCAN", "program": "dft", "energy_above_hull_meV_per_atom": 43, "magnetic_order": "none"}, "notes_on_the_results": {"notes": ["The zone's boundary is listed only where a wave doubles the cell. The softest mode there has 54% of its kinetic energy on Sn, 26% on O and 20% on Mg.", "The spectrum has no gap wider than 6 cm⁻¹.", "The remaining notes are on the crystal's structure and ground state.", "The crystal's relaxation moved far from the starting structure.", "The crystal lies 43 meV per atom above another structure of this formula, one from Alexandria in space group P4_122."]}, "run_times": {"this_property": ["r²SCAN single point, 63 runs: from 7 s (14 atoms, 64 k-points) to 30 s (28 atoms, 32 k-points) on 4 vCPUs (AMD EPYC), summing to 22 min.", "r²SCAN single point, 22 runs (56 atoms, 16 k-points): 11 to 21 s each on 16 vCPUs (AMD EPYC), summing to 6.1 min.", "r²SCAN DFPT permittivity and Born charges with their ground state (14 atoms, 64 k-points, further k-points of its own for the field's response): 10 s on 16 vCPUs (AMD EPYC).", "phonopy, phonon spectrum and thermal properties from given force constants (14 atoms): 6 s on 4 vCPUs (Intel Xeon).", "phonopy, phonon density of states from given force constants (14 atoms): 2 s on 4 vCPUs (Intel Xeon).", "phonopy, phonon dispersion from given force constants (14 atoms): 1 s on 4 vCPUs (Intel Xeon).", "Together these used 3.2 vCPU-hours."]}}